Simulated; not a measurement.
{"material": "amorphous SiO₂/largely crystalline HfO₂ with an oxide layer of 50% Al and 50% Be, at 3.6×10¹⁴ cations/cm²", "family": "thinner and thicker dipole layers between amorphous silica and largely crystalline hafnia", "design": {"dopant": "Be", "codopant": "Al", "share": 50, "cations": 4}, "added_cations_1e14_per_cm2": {"Al": 1.81, "Be": 1.81}, "method": "Learned potentials made this structure. NEP89 quenched the two films, and PET-MAD relaxed them, and then, with every mass set to 25 u, melted the middle of the stack at 5000 K, held it at 3200 K for 4.5 ps, cooled it to 1400 K in 9 ps and then to 100 K, and relaxed it. r²SCAN at 500 eV (PAW, Γ point, dipole correction) then relaxed it for up to 12 steps, towards 0.12 eV/Å. Atoms tagged 0 stayed where the potentials put them, and those tagged 2 moved as one body. The undoped stacks' and crystalline oxides' values were calculated beforehand in the DFT code, with the same PAW files. A threshold shift is the vacuum step of a blank, which is the same stack with a layer of HfO₂, less this stack's. The blank's layer has as many cations as this one. What HSE06 adds to the blank is taken from a blank with eight. No cell was tested for whether bonds still join the silica to the hafnia.", "check_against_measurements": "At this dose the method failed its check. With La, Al and Y, mean shifts from the blank were 0.165 V off, where predicting no shift gives 0.166, though the three came out in the measured order. From the stack with no layer, which wasn't the check's zero, they were 0.05 V off. The measured values were interpolated or scaled from other doses, and the other elements and quantities are unchecked at this one. Measured with Al alone, in other stacks: +40 mV for each 10¹⁴/cm² (Suarez-Segovia et al., IEEE Electron Device Letters), and +0.12 V for 0.56 nm of its oxide (Zheng et al., IEEE Transactions on Electron Devices, 2022). No measured shift was compared for Be.", "limits": "There is no silicon channel, gate metal or fixed charge, and the layer was put at the interface by hand. The potentials have no explicit long-range electrostatics. PET-MAD's energies favour large dipoles more than r²SCAN's do, so it probably exaggerates differences between layers. The slab's free faces can set its gap. The melt's height is fixed by an assumed volume for each oxide, which the added thickness mostly repeats.", "note": "This is one small glass. Its step scatters from glass to glass by 0.6 to 1.2 V, depending on the layer, so only the mean of many is a prediction. A state's shares are as the DFT code divides it among the atoms, and another division would give other shares.", "zero_of_the_shifts": "The blank only adds HfO₂ to HfO₂, which should shift nothing, yet its vacuum step lies 0.21 ± 0.05 V from that of the stack with no layer, for an unknown cause. So the zero of these shifts is unsure by about that much, and those from the blank were mostly more negative than the measured ones.", "threshold_shift_of_all_cells_V": {"mean": 0.135, "standard_error": 0.071, "cells": 126, "mean_from_the_stack_with_no_layer": 0.341}, "r2SCAN": {"vacuum_step_hafnia_less_silica_eV": -2.291, "slab_gap_eV": 3.442, "highest_filled_state_shares": {"O": 0.95, "Si": 0.04, "Hf": 0.0, "Al": 0.0, "Be": 0.02}, "lowest_empty_state_shares": {"O": 0.46, "Si": 0.0, "Hf": 0.54, "Al": 0.0, "Be": 0.0}, "threshold_shift_V": 0.439, "largest_force_left_eV_per_angstrom": 0.088, "dopants": {"Al": {"effective_coordination_number": 3.77, "oxygen_bond_angstrom": 1.763, "share_of_its_oxygens_on_Si": 0.75, "share_of_its_oxygens_on_Hf": 0.38}, "Be": {"effective_coordination_number": 2.78, "oxygen_bond_angstrom": 1.549, "share_of_its_oxygens_on_Si": 0.5, "share_of_its_oxygens_on_Hf": 0.5}}, "Si_O_Si_bridges": 41, "oxygens_on_one_Si": 14, "O_O_bonds": 0}, "structure_from_the_learned_potentials": {"cell_angstrom": [10.5, 10.5, 27.0], "elements": "O O O O Si O Si O O O O O Si O O Si Si Si O Si Si O O O Si O Si O O Si O O O Si O O O O O Si Si O O Si O O O O O Si Si O O O O O O Si Si O Si O O O Si Si O O Si O O Si O O Hf Hf O O O O O O O O O Hf Hf O Hf O Hf Hf Hf Hf O O Hf O Hf O O O O O O O O Hf Hf O Hf Hf Hf O O O Hf O O O O O O Hf O Hf O O O O O O Hf Hf O O O Hf O O O O Hf Hf O Al O O Be O Al Be O", "tags": "101100001101111010111001000011101101111100010001011101000000111001010010112112121122211212111222212212111212222211222221211211111212212111122212111111111", "positions_angstrom": [[4.442, 8.564, 9.448], [8.443, 6.073, 7.658], [6.61, 5.529, 12.17], [5.254, 9.658, 11.81], [9.724, 2.888, 8.139], [2.887, 0.908, 7.844], [4.263, 3.494, 6.812], [10.034, 6.24, 5.648], [0.337, 9.828, 9.92], [1.24, 2.06, 13.929], [4.219, 4.968, 6.145], [9.557, 6.467, 10.095], [3.614, 1.761, 9.076], [5.198, 6.003, 9.996], [0.606, 7.766, 11.746], [7.697, 0.242, 5.669], [10.495, 2.289, 12.917], [8.454, 5.959, 6.025], [2.618, 7.031, 13.362], [2.225, 7.781, 11.948], [6.158, 4.935, 10.754], [3.634, 6.554, 8.007], [2.22, 6.694, 5.842], [0.314, 1.479, 11.56], [1.938, 1.7, 6.757], [7.77, 4.581, 5.435], [6.352, 8.117, 5.929], [4.83, 7.526, 5.784], [7.504, 4.765, 9.797], [4.096, 2.747, 11.68], [5.376, 3.504, 10.958], [3.028, 2.708, 6.056], [8.892, 8.727, 8.712], [8.825, 5.431, 9.104], [8.655, 2.882, 6.952], [9.47, 1.75, 9.282], [3.954, 2.282, 15.324], [8.304, 8.159, 11.646], [3.031, 2.311, 10.506], [9.94, 0.682, 10.449], [7.491, 9.409, 8.312], [9.236, 10.458, 5.226], [0.541, 7.594, 7.743], [4.436, 3.455, 14.264], [6.641, 9.567, 5.197], [3.904, 3.24, 8.404], [10.012, 4.357, 8.774], [6.784, 9.621, 9.775], [6.643, 8.289, 7.512], [4.012, 6.997, 9.536], [10.036, 5.004, 13.645], [4.306, 1.44, 12.587], [7.672, 0.173, 7.303], [9.378, 6.263, 12.776], [0.144, 10.117, 7.51], [0.609, 8.67, 5.342], [5.844, 3.1, 6.641], [0.024, 8.908, 8.591], [0.727, 7.261, 6.143], [7.322, 1.73, 5.117], [9.614, 7.283, 11.484], [9.109, 3.39, 16.658], [2.821, 6.952, 10.646], [1.306, 0.767, 5.585], [0.179, 10.134, 5.88], [5.172, 9.774, 10.223], [0.671, 2.4, 7.558], [10.449, 3.894, 12.566], [3.73, 6.478, 6.409], [7.495, 7.1, 5.383], [4.767, 0.7, 9.542], [7.357, 3.101, 6.023], [8.525, 4.763, 14.329], [9.917, 5.36, 18.309], [7.401, 7.121, 21.455], [0.494, 3.729, 17.65], [4.874, 8.897, 18.195], [8.549, 1.871, 21.883], [3.639, 3.795, 12.882], [8.875, 3.622, 20.07], [7.597, 1.135, 15.961], [1.948, 7.803, 16.275], [3.299, 5.367, 21.88], [0.901, 3.618, 19.877], [0.862, 8.87, 21.836], [1.999, 1.215, 15.503], [7.745, 2.843, 14.906], [8.55, 8.869, 21.883], [3.623, 9.193, 16.243], [6.15, 3.623, 19.87], [7.984, 7.821, 16.193], [4.137, 3.414, 17.118], [0.604, 7.086, 17.61], [7.401, 3.621, 21.456], [3.305, 8.874, 21.879], [6.109, 8.872, 21.824], [4.741, 8.873, 20.35], [1.717, 5.371, 17.138], [9.993, 8.871, 20.361], [3.304, 1.871, 21.879], [7.637, 1.764, 18.361], [3.62, 3.621, 20.062], [9.77, 7.231, 16.211], [9.06, 2.066, 13.669], [2.37, 10.388, 17.284], [3.625, 7.122, 20.07], [4.387, 7.277, 16.032], [4.74, 1.873, 20.349], [7.404, 0.12, 21.456], [0.86, 1.872, 21.838], [9.992, 1.872, 20.362], [2.154, 3.62, 21.46], [6.17, 0.318, 17.627], [0.129, 0.59, 15.924], [8.873, 7.124, 20.065], [6.104, 5.372, 21.827], [2.154, 7.121, 21.46], [6.151, 7.12, 19.868], [0.903, 7.124, 19.876], [7.844, 9.511, 17.38], [3.624, 0.124, 20.063], [7.138, 6.416, 17.275], [3.978, 4.697, 15.302], [2.159, 0.121, 21.461], [10.332, 1.855, 18.333], [5.324, 6.933, 17.726], [7.285, 7.422, 14.457], [2.147, 2.754, 16.993], [0.089, 9.075, 18.219], [0.856, 5.375, 21.828], [4.554, 5.194, 18.228], [8.547, 5.374, 21.879], [4.738, 5.371, 20.352], [2.513, 6.181, 15.138], [6.108, 1.874, 21.823], [3.098, 10.194, 14.541], [4.786, 1.822, 18.182], [7.63, 3.668, 18.046], [0.743, 5.334, 14.621], [8.877, 0.121, 20.07], [0.903, 0.12, 19.88], [6.152, 0.12, 19.87], [9.157, 0.651, 17.153], [9.988, 5.374, 20.355], [6.258, 3.592, 16.71], [3.86, 10.274, 12.801], [5.301, 10.201, 16.034], [8.621, 0.213, 11.176], [7.836, 9.482, 11.112], [2.675, 9.308, 11.986], [7.625, 6.139, 13.378], [1.237, 10.164, 18.338], [6.028, 3.297, 14.043]]}, "structure_after_r2SCAN": {"cell_angstrom": [10.5, 10.5, 27.0], "elements": "O O O O Si O Si O O O O O Si O O Si Si Si O Si Si O O O Si O Si O O Si O O O Si O O O O O Si Si O O Si O O O O O Si Si O O O O O O Si Si O Si O O O Si Si O O Si O O Si O O Hf Hf O O O O O O O O O Hf Hf O Hf O Hf Hf Hf Hf O O Hf O Hf O O O O O O O O Hf Hf O Hf Hf Hf O O O Hf O O O O O O Hf O Hf O O O O O O Hf Hf O O O Hf O O O O Hf Hf O Al O O Be O Al Be O", "tags": "101100001101111010111001000011101101111100010001011101000000111001010010112112121122211212111222212212111212222211222221211211111212212111122212111111111", "positions_angstrom": [[4.477, 8.557, 9.446], [8.443, 6.073, 7.658], [6.612, 5.459, 12.131], [5.296, 9.656, 11.797], [9.724, 2.888, 8.139], [2.887, 0.908, 7.844], [4.263, 3.494, 6.812], [10.034, 6.24, 5.648], [0.365, 9.808, 9.915], [1.313, 2.078, 13.872], [4.219, 4.968, 6.145], [9.567, 6.474, 10.073], [3.617, 1.754, 9.055], [5.21, 5.999, 9.982], [0.624, 7.762, 11.746], [7.697, 0.242, 5.669], [10.569, 2.265, 12.846], [8.454, 5.959, 6.025], [2.682, 7.009, 13.282], [2.246, 7.779, 11.891], [6.162, 4.902, 10.702], [3.634, 6.554, 8.007], [2.22, 6.694, 5.842], [0.396, 1.429, 11.516], [1.938, 1.7, 6.757], [7.77, 4.581, 5.435], [6.352, 8.117, 5.929], [4.83, 7.526, 5.784], [7.51, 4.746, 9.762], [4.09, 2.739, 11.598], [5.372, 3.471, 10.869], [3.028, 2.708, 6.056], [8.893, 8.739, 8.726], [8.831, 5.429, 9.091], [8.655, 2.882, 6.952], [9.477, 1.744, 9.28], [4.039, 2.176, 15.208], [8.335, 8.165, 11.638], [2.995, 2.298, 10.466], [9.967, 0.667, 10.425], [7.491, 9.409, 8.312], [9.236, 10.458, 5.226], [0.541, 7.594, 7.743], [4.484, 3.351, 14.134], [6.641, 9.567, 5.197], [3.904, 3.24, 8.404], [10.012, 4.357, 8.774], [6.806, 9.643, 9.777], [6.643, 8.289, 7.512], [4.031, 6.995, 9.517], [10.074, 4.956, 13.553], [4.301, 1.442, 12.526], [7.672, 0.173, 7.303], [9.4, 6.223, 12.716], [0.144, 10.117, 7.51], [0.609, 8.67, 5.342], [5.844, 3.1, 6.641], [0.024, 8.908, 8.591], [0.727, 7.261, 6.143], [7.322, 1.73, 5.117], [9.636, 7.285, 11.459], [9.19, 3.241, 16.506], [2.815, 6.949, 10.592], [1.306, 0.767, 5.585], [0.179, 10.134, 5.88], [5.197, 9.775, 10.208], [0.671, 2.4, 7.558], [10.477, 3.858, 12.458], [3.73, 6.478, 6.409], [7.495, 7.1, 5.383], [4.767, 0.698, 9.542], [7.357, 3.101, 6.023], [8.566, 4.697, 14.243], [9.983, 5.238, 18.138], [7.495, 7.006, 21.282], [0.571, 3.619, 17.473], [4.934, 8.775, 18.029], [8.643, 1.756, 21.71], [3.65, 3.788, 12.8], [8.969, 3.507, 19.897], [7.617, 1.056, 15.815], [2.025, 7.69, 16.146], [3.393, 5.252, 21.708], [0.996, 3.503, 19.704], [0.956, 8.755, 21.663], [2.064, 1.127, 15.389], [7.772, 2.774, 14.767], [8.644, 8.754, 21.71], [3.691, 9.077, 16.1], [6.244, 3.508, 19.697], [8.073, 7.772, 16.039], [4.207, 3.318, 16.986], [0.668, 6.972, 17.439], [7.496, 3.506, 21.284], [3.399, 8.759, 21.706], [6.203, 8.757, 21.651], [4.835, 8.758, 20.177], [1.804, 5.258, 16.996], [10.087, 8.756, 20.188], [3.398, 1.756, 21.706], [7.724, 1.668, 18.219], [3.715, 3.506, 19.889], [9.832, 7.109, 16.045], [9.147, 2.011, 13.597], [2.444, 10.276, 17.145], [3.719, 7.007, 19.897], [4.447, 7.152, 15.877], [4.834, 1.758, 20.176], [7.498, 0.005, 21.283], [0.954, 1.758, 21.665], [10.086, 1.757, 20.189], [2.248, 3.505, 21.287], [6.25, 0.224, 17.432], [0.196, 0.463, 15.76], [8.968, 7.009, 19.892], [6.198, 5.257, 21.654], [2.248, 7.006, 21.288], [6.245, 7.005, 19.695], [0.997, 7.009, 19.703], [7.952, 9.442, 17.233], [3.718, 0.009, 19.89], [7.233, 6.368, 17.122], [4.058, 4.584, 15.201], [2.253, 0.006, 21.288], [10.43, 1.742, 18.168], [5.408, 6.824, 17.552], [7.293, 7.355, 14.356], [2.23, 2.642, 16.876], [0.176, 8.944, 18.065], [0.951, 5.26, 21.655], [4.655, 5.086, 18.068], [8.641, 5.259, 21.706], [4.832, 5.256, 20.179], [2.605, 6.075, 15.005], [6.202, 1.759, 21.65], [3.154, 10.127, 14.435], [4.878, 1.714, 18.013], [7.72, 3.564, 17.901], [0.804, 5.253, 14.513], [8.971, 0.006, 19.897], [0.997, 0.005, 19.708], [6.246, 0.005, 19.697], [9.219, 0.6, 16.969], [10.082, 5.259, 20.182], [6.358, 3.507, 16.554], [3.892, 10.26, 12.731], [5.402, 10.034, 15.856], [8.661, 0.211, 11.183], [7.867, 9.485, 11.091], [2.702, 9.304, 11.912], [7.655, 6.063, 13.302], [1.298, 10.054, 18.17], [6.07, 3.215, 13.882]]}, "run_times": ["melt and quench of 2 cells with the learned potential PET-MAD, 64 runs (153 atoms): 2,022 to 5,559 s each on 4 vCPUs (AMD EPYC, Intel Xeon).", "r²SCAN relaxation, 128 runs (153 atoms): 87 to 717 s each on 16 vCPUs (AMD EPYC, Intel Xeon).", "HSE06 single point, 4 runs (153 atoms): 352 to 826 s each on 16 vCPUs (AMD EPYC, Intel Xeon)."]}